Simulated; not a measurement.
{"formula": "NpP", "space_group": "Fm-3m", "property": "relaxed structure and formation energy", "method": {"name": "r²SCAN", "program": "dft", "known_error": "On compounds of Pa to Cm in our tests, with or without rVV10, it missed over 50 measured formation enthalpies by 0.07 to 0.08 eV per atom and 147 volumes by 2.2% on average."}, "notes": ["A learned potential took the relaxation's first steps, and DFT finished it. No distortion of lower symmetry was looked for, except any that an order of spins or orbitals brings, so the crystal may be unstable against one.", "The values with spin–orbit coupling rest on a further run, with no atom moved and the spins started along c. All the others leave it out. With Pa to Cm we haven't tested the coupling's effect on the formation energy against measurement, and it can differ much between functionals and between programs.", "The hull is built from a list of measured and predicted phases of these elements, in the same method. Most of those were relaxed by a learned potential and then loosely by DFT, which in a few left the potential's cell as it was.", "In our tests the cohesive energies of Th to Cm missed by up to 1 eV per atom.", "The states at the Fermi level are averaged over about 0.1 eV.", "Our list of phases has no other structure of this formula, so none was compared.", "A partly filled 5f shell has several states in r²SCAN, and a calculation can end in one that is up to 0.1 eV per atom above the lowest, with another gap and another ranking of the magnetic orders. In our tests, r²SCAN's volumes for metals with moments on uranium, plutonium or americium ran from 6% too small to 15% too large.", "The moments on neptunium are the spins alone, without the orbital moment, which opposes the spin and is usually as large or larger. The real moments on neptunium, and their order, may be quite different, and in many such metals they vanish.", "Neptunium has no stable isotope, so this crystal is radioactive.", "DFT can miss strong correlation in the 5f bands of neptunium, so the real states at the Fermi level may be quite different.", "r²SCAN can give a metal moments that are too large, or that the real one lacks, and can choose the wrong order."], "caution": "Some of these results are doubtful; see the notes after them.", "values": {"formation_energy_eV_per_atom": -1.493, "energy_above_hull_meV_per_atom": 0, "cohesive_energy_eV_per_atom": 5.37, "band_gap_eV": 0.0, "states_at_fermi_level_per_eV_per_atom": 0.35, "unenhanced_sommerfeld_coefficient_mJ_per_K2_per_mol_of_atoms": 0.82, "density_g_per_cm3": 9.32, "volume_Å3_per_atom": 23.88, "magnetic_order": "ferromagnetic", "kind_of_order_is_decided_in_this_method": false, "net_moment_μB_per_formula_unit": 3.88, "formation_energy_with_spin_orbit_eV_per_atom": -1.451, "band_gap_with_spin_orbit_eV": 0.0, "states_at_fermi_level_with_spin_orbit_per_eV_per_atom": 0.52, "dimensions_of_bonding": 3, "is_polar": false, "nearest_neighbours_Å": {"Np–P": 2.88}, "neighbours": {"Np": "6 P at 2.88 Å [NpP₆ octahedron]", "P": "6 Np at 2.88 Å"}, "lowest_mixture_of_other_formulas": [{"formula": "Np3P4", "space_group": "I-43d", "share_of_atoms": 0.7, "formation_energy_eV_per_atom": -1.241, "structure_is_by_analogy": true}, {"formula": "Np2P", "space_group": "P-3m1", "share_of_atoms": 0.3, "formation_energy_eV_per_atom": -0.875, "structure_is_from": "our own calculations"}]}, "structure": {"cell": {"a": 5.76}, "sites": [["Np", "4a", 0, 0, 0], ["P", "4b", 0.5, 0.5, 0.5]], "relaxed_in": "r²SCAN", "before_relaxation": {"source": "a calculated one from the Materials Project", "left_out_as_compressed": true, "compared_with": "the relaxed cell, which is over 3% larger"}}, "measured": ["The measured magnetic order is antiferromagnetic, in a 3+, 3- sequence, by neutron diffraction and Mössbauer spectroscopy, on a polycrystal, at low temperature (Aldred et al., Physical Review B, 1974).", "The measured Néel temperature is 130 K, by neutron diffraction and other methods, on a polycrystal (Aldred et al., Physical Review B, 1974).", "A real order can be non-collinear, or repeat over a longer distance than any of the few arrangements that are calculated."], "notes_on_the_results": {"notes": ["Opposed spins lay about as low or lower in the rougher runs, and that order may not have been relaxed in the structure by which parallel spins then gained, so the kind of order isn't decided.", "Through its 6 P, Np shares edges with 12 Np, and corners with 6 Np (Np–P–Np 180°).", "The formation energy is relative to α-Np and black P (measured enthalpies usually start from red P or else from white P, which lies higher).", "The relaxed crystal is itself among the listed phases, one from the Materials Project, and the Materials Project or the COD lists a sample in its space group.", "A distortion to a lower symmetry strains the crystal by up to 0.9%, which is averaged out in the structure that is given.", "Spin–orbit coupling's change in the states at the Fermi level is so large that it may come from a sharp peak in the density of states, and is then unreliable."]}, "run_times": {"relaxation_and_ground_state": ["r²SCAN single point, 9 runs (spin-polarised): from 4 s (2 atoms, 6×6×6 k-mesh) to 64 s (8 atoms, 432 k-points) on 4 vCPUs (AMD EPYC), summing to 5.1 min.", "r²SCAN relaxation, 3 runs (spin-polarised): from 31 s (2 atoms, 13×13×13 k-mesh, 6 steps) to 37 s (2 atoms, 17×17×17 k-mesh, 4 steps) on 4 vCPUs (AMD EPYC), summing to 1.7 min.", "r²SCAN relaxation, 3 runs (spin-polarised): from 38 s (8 atoms, 200 k-points, 4 steps) to 58 s (4 atoms, 2,268 k-points, 4 steps) on 16 vCPUs (AMD EPYC), summing to 2.3 min.", "r²SCAN single point with band energies (2 atoms, 16×16×16 k-mesh, bands at 349 k-points, spin-polarised): 43 s on 4 vCPUs (AMD EPYC).", "r²SCAN single point with density of states (2 atoms, 14×14×14 k-mesh, spin-polarised): 35 s on 4 vCPUs (AMD EPYC).", "r²SCAN+SOC single point with density of states (2 atoms, 14×14×14 k-mesh): 55 s on 16 vCPUs (AMD EPYC).", "Together these used 84 vCPU-minutes."]}}